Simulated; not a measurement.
{"material": "amorphous N₅₀Si₅₀ at 3.029 g/cm³", "nominal_atomic_percent": {"N": 50.0, "Si": 50.0}, "how_its_cells_were_made": "Learned potentials (NEPs) cooled 6 melts of about 100 atoms (starting temperature 3900 to 4400 K) at 7.4 to 490 K/ps, at the stated density. Of several coolings of each, the amorphous one of lowest energy was annealed by the learned potential PET-MAD. The amorphous ones were 5 from NEP89 and 1 from the NEP fitted to PBEsol. VASP, in r²SCAN+rVV10 without spin, then relaxed each glass's atoms at 0 K. Springs hindered gas molecules from forming while it was hot. The density is an input. So fast a quench leaves far more dangling bonds than a real film has, and the composition may really crystallise or unmix.", "cell": "Number 4 of 6. One cell's values scatter about the glass's.", "atoms_in_the_cell": {"N": 50, "Si": 50}, "structure": {"method": "A learned potential's quench, last relaxed in r²SCAN+rVV10 by our DFT code.", "cubic_cell_side_angstrom": 10.488, "positions_angstrom": {"N": [[1.52, 7.12, 6.77], [3.39, 2.78, 5.83], [0.0, 5.83, 3.63], [6.73, 4.34, 7.18], [8.1, 5.25, 9.62], [5.12, 9.69, 2.3], [0.33, 5.52, 8.81], [9.47, 3.8, 1.93], [6.39, 7.17, 8.34], [1.18, 2.19, 7.35], [5.12, 0.95, 6.45], [9.14, 3.36, 7.79], [10.41, 3.04, 9.9], [0.91, 1.82, 2.04], [9.53, 6.31, 1.08], [8.79, 8.07, 4.48], [3.13, 3.78, 8.53], [0.99, 8.64, 4.36], [6.88, 4.68, 1.57], [3.17, 6.65, 4.51], [7.03, 1.74, 8.85], [7.99, 4.57, 4.33], [9.54, 0.66, 8.4], [1.64, 4.78, 6.35], [4.9, 1.7, 3.92], [4.2, 5.46, 2.07], [7.1, 7.52, 0.99], [6.78, 6.64, 5.82], [1.81, 0.96, 4.54], [2.62, 3.53, 3.35], [9.53, 5.89, 6.17], [5.19, 4.66, 4.52], [7.8, 9.58, 9.82], [4.17, 5.87, 7.15], [5.4, 5.05, 9.68], [3.83, 9.36, 4.8], [7.96, 9.91, 2.28], [0.79, 9.91, 6.72], [3.84, 3.49, 0.72], [3.05, 6.43, 9.75], [8.65, 8.49, 7.32], [10.26, 3.08, 4.58], [6.06, 1.52, 1.19], [9.48, 0.29, 4.55], [5.5, 7.49, 3.33], [6.66, 10.0, 4.65], [1.43, 5.14, 1.12], [8.78, 1.36, 0.62], [7.84, 2.12, 3.18], [7.59, 2.0, 5.83]], "Si": [[0.62, 10.23, 4.94], [3.6, 2.6, 9.72], [10.28, 7.95, 1.36], [5.5, 8.03, 1.63], [5.43, 7.06, 6.86], [7.21, 8.73, 8.34], [7.61, 1.07, 1.84], [7.89, 3.82, 2.73], [10.43, 5.21, 1.99], [7.87, 5.96, 0.74], [4.58, 6.07, 3.63], [10.24, 7.59, 3.65], [5.43, 10.15, 7.58], [9.98, 9.52, 7.92], [0.49, 5.83, 7.13], [4.7, 0.91, 2.21], [1.34, 6.23, 10.11], [3.72, 7.86, 0.12], [8.42, 7.29, 6.0], [8.89, 1.95, 4.61], [2.75, 6.1, 6.1], [1.95, 8.58, 7.46], [1.02, 8.72, 9.62], [2.39, 0.53, 9.72], [8.21, 8.88, 0.9], [5.22, 4.62, 0.89], [9.69, 4.79, 4.77], [2.63, 8.26, 3.92], [4.08, 3.28, 4.36], [6.73, 5.42, 8.64], [3.92, 5.29, 8.78], [3.44, 1.03, 5.64], [9.54, 4.4, 9.15], [10.3, 2.21, 8.34], [8.24, 9.63, 3.99], [6.68, 4.94, 5.46], [5.34, 9.12, 3.9], [5.63, 1.5, 9.94], [1.96, 0.65, 7.43], [6.19, 1.14, 5.16], [8.29, 0.75, 9.56], [2.25, 0.69, 1.57], [2.12, 8.73, 1.65], [4.04, 8.81, 6.49], [2.35, 3.4, 7.02], [7.54, 2.8, 7.42], [4.41, 9.96, 9.66], [10.09, 2.45, 1.0], [1.26, 2.41, 3.71], [2.84, 4.39, 1.82]]}}, "density": {"method": "It's an input.", "g_per_cm3": 3.03}, "pressure": {"method": "The static pressure at that density, in r²SCAN+rVV10 by our DFT code.", "known_error": "It was within 1.5 GPa of VASP's in 19 films. It depends on the quench, and isn't a prediction of a deposited film's stress.", "gpa": -3.8}, "thermal_conductivity": {"method": "Calculated by the harmonic theory of Allen and Feldman, in r²SCAN+rVV10 without spin, by our plane-wave PAW DFT code. That relaxed the cell's atoms again at its volume, to 0.003 eV/Å, and found its force constants by perturbation theory, at 500 eV and the k-point (¼, ¼, ¼). They were interpolated to 4×4×4 wavevectors, with the long-ranged forces of the Born charges. A mode's diffusivity sums its couplings to the others by the heat flux, and we gave that sum's delta function a Gaussian's standard deviation of 1.7 meV, which is four spacings of the lower half of the modes. The modes have Bose–Einstein statistics, and the structure is frozen at every temperature. Anharmonicity, the long free paths of sound waves, any electrons' heat and a film's interfaces are left out.", "known_error": "It failed its check, and can read far too low. For 17 films of silicon nitride, silicon and carbon at room temperature, it gave a median 0.7 of the measured value, and 0.4 to 1.0 for eight in ten. It told them apart no better than one constant does. Hydrogenated silicon came out at a third of the measured value, and a bulk diamond-like carbon at under a tenth. Three carbon films read 0.8 to 1.5 at room temperature, and 0.4 to 0.9 at 100 K.", "cautions": ["Some of these results are doubtful; see the notes after them."], "at_300_k_w_per_m_k": 1.38, "along_x_y_and_z_at_300_k_w_per_m_k": [1.46, 1.33, 1.35], "by_temperature_w_per_m_k": {"100 K": 0.528, "150 K": 0.847, "200 K": 1.09, "250 K": 1.26, "300 K": 1.38, "400 K": 1.54, "500 K": 1.64, "600 K": 1.7}, "notes_on_the_results": {"cautions": ["In this cell, halving or doubling the Gaussian changes the value at 300 K by 11%.", "In this cell, halving or doubling the Gaussian changes the value at 100 K by 25%."]}}, "dielectric_response": {"method": "Perturbation theory in r²SCAN+rVV10 by our DFT code, on a shifted 2×2×2 mesh, with the ions' part from the harmonic modes at Γ. One soft mode can dominate that part in a cell.", "known_error": "These weren't checked against measurements, and defect levels in a quenched cell's gap can inflate them. In 16 cells the electronic constant was a median 7% above that of a method in VASP, and the static one 11%.", "electronic_dielectric_constant": 6.1, "static_dielectric_constant": 11.4, "mean_born_charges_e": {"N": -2.81, "Si": 2.81}}, "run_times": ["r²SCAN+rVV10 relaxation, perturbation theory with a field and Allen–Feldman sums in our DFT code (100 atoms): 618 s on 16 vCPUs (AMD EPYC)."]}